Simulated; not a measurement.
{"film": "amorphous In–Ga–Zn oxide (In:Ga:Zn = 1:4:1)", "defect": "one added H", "series": "Added H atoms in amorphous In–Ga–Zn oxide (In:Ga:Zn = 1:4:1), from site to site", "method": "Plane-wave PAW DFT in our DFT code, at the one k-point (¼, ¼, ¼) and at the film's own fixed lattice. r²SCAN found the structures, with the middle of a smooth cutoff at 330 eV in the searches and then at 540 eV. HSE06, DD-PBE0 and HISS are single points at those structures, at 510 eV. DD-PBE0 has 1/ε∞ = 0.294 of exact exchange, by the film's calculated ε∞, and HISS is a double range-separated hybrid. An even number of electrons was relaxed without spin, and then tested for a lower magnetic state in r²SCAN, but in the hybrids only at saddles with a narrow gap. \"HSE06, relaxed\" is no single point, but has each structure converged again in HSE06. At each charge DFT relaxed starting structures about the site, and for a full shell that stayed there a learned potential proposed more. The lowest form at the site was taken, which needn't be the lowest in the cell. Where hops were searched, it then settled, step by step, into any lower minimum that it reaches with its electrons kept, either over less than 0.2 eV or, if that minimum is no hop away, by a way no higher than its lowest hop. Values are for the settled form unless they say otherwise. H was searched throughout one sphere, of radius 3.5 Å about an O, so its forms lie at different places. At +1 it's a hydroxyl. At −1 it was searched as H⁻ on metal, and separately as a hydroxyl beside two electrons that metals trap within 4.2 Å of the H, and a level takes the lower of those in each method unless it says otherwise. That second search mostly began by drawing two metals together as the O between them made way. It had no learned potential, hops or settling, so how fast its form arises is unknown, and charge 0 wasn't started from it. A formation energy has the Fermi level at the conduction edge, counts O from ½O₂ and H from ½H₂ at rest, and has Kumagai and Oba's correction for a charge's images. A level (q/q′) is the Fermi level at which those charges tie. Levels are counted from the same method's conduction edge in the perfect cell, with its atoms at rest, so a negative one is in the gap and a positive one in the band. That edge is at Γ, from a 2×2×2 mesh. Electrons that spread over more than a quarter of the atoms are the band's, and give no value. Atoms' shares and charges, lengths and harmonic wavenumbers are r²SCAN's. A free energy adds the ideal gas and three modes for each atom that comes or goes, and no other change in the film's vibrations or edges. To see whether the glass itself had relaxed, each full shell's form was undone, with any missing O put back in the best of up to 25 holes. A form one hop away wasn't, and may include such a gain. It's the end of one of the lowest few hops, and others may end lower. In, Ga and Zn count as bonded to O within 2.65, 2.35 and 2.5 Å, and to H within 2.45, 2.2 and 2.25. A bond to O is broken or made if it passes that by 0.15 Å on both sides. Coordinates are in Å from the O, the vacant site, the H or the middle of two H.", "film's_making": "The film is modelled by 8 cubic, periodic and stoichiometric cells of 174 atoms, with no surface and no hydrogen of their own. A learned potential cooled each from a melt, at 10 K/ps from 1,900 to 700 K, at no pressure. r²SCAN relaxed the cells to zero pressure, though a cube keeps a shear stress of about 1 GPa, and aged them: it put a vacancy (neutral, and +2) or a proton at each O, or a hydride beside each metal atom, relaxed, undid that and relaxed again, and kept any form that was over 0.04 eV lower with no O–O or metal–metal bond. A wider search can still find lower ones. A sputtered or ALD film isn't made so, and its structure may differ.", "known_errors": "At 34 sites r²SCAN's search was repeated with twice the effort and another seed. Of their 60 forms, 49 kept their energy within 0.05 eV. Seven came out lower, by up to 0.4 eV (about 30% of r²SCAN's gap), and four higher, by up to 0.75. Forms in five compositions were relaxed again in cells eight times as large, in r²SCAN at the lower cutoff and with no new search. Some bare vacancies then gave their electrons to the band, and fell by 0.4 to 1.5 eV (30% of r²SCAN's gap or more), so the small cell can hold forms that a film wouldn't. They were all three neutral ones whose filled level lay within 0.3 eV of the conduction edge, three of 13 from there to 0.7, and seven of nine at +1 within 0.6, but none of 13 deeper forms. With electrons kept at the defect, 39 levels moved by 0.05 eV (root mean square; 4% of that gap), and 81 formation energies by 0.06, but 20 others, in which more than five atoms move over 0.5 Å, by 0.18 (15%). At the same structures, 16 r²SCAN levels differed in VASP by 0.04 eV, and 40 formation energies by 0.07 (root mean squares; 3 and 5% of the gap). From each method's conduction edge, 29 levels lay on average 0.57 eV higher in r²SCAN than in the RPA with G₀W₀'s edge, and 0.40 higher in HSE06 (19 and 14% of G₀W₀'s gap). DD-PBE0's and HISS's differed from the RPA's by 2 and 5% of it (root mean squares), though their gaps are 17% wider. Those tests were made before the hydroxyl was searched at −1. With about twice the starts its energy stayed within 0.05 eV at 17 of 24 sites, fell at six, by up to 0.3 eV (about 25% of r²SCAN's gap), and rose at one, by 0.4. A site then also starts from the whole cell's other minima, which lowered about one in eight, by a median of 0.3 eV and up to 1.2. Others may be missed by as much. In cells eight times as large, 20 forms with two electrons trapped beside one H were relaxed again too. Five of the nine whose filled level lay over r²SCAN's conduction edge or within 0.3 eV of it gave them to the band, but none of 11 deeper ones. With their electrons kept, their levels moved by 0.05 eV (root mean square; 3% of r²SCAN's gap). With the hydroxyl, 13 r²SCAN levels differed in VASP by 0.02 eV (2% of the gap), and 11 lay on average 0.57 eV over the RPA's, HSE06's 0.36 over, DD-PBE0's 0.04 under and HISS's 0.06 over (19, 12, 1 and 2% of G₀W₀'s gap). The correction for images puts its whole charge at the H, which by a model of two point charges lowers its level by about 0.02 eV.", "lab_check": "We found no measured thermodynamic level or formation energy of this defect in an amorphous film, so those and their trends with composition are unchecked. r²SCAN and HSE06 make H a shallow donor in crystalline ZnO, In₂O₃ and β-Ga₂O₃, as H or muonium is observed to be, while DD-PBE0 and HISS put its (+1/−1) level 0.3 eV under β-Ga₂O₃'s conduction edge. In dense amorphous InGaZnO₄ each method makes the lowest H⁺ stabler than the lowest H⁻ up to the conduction edge, in all eight cells, and in HSE06 no neutral atom was stable at any of 58 sites, as measured carriers and muons imply. A hydroxyl beside two trapped electrons, which was searched after that check, is stabler than the cell's lowest H⁺ at the edge in one of them in DD-PBE0 and HISS, and in none in r²SCAN or HSE06. With no bar set, H⁻'s filled level there (at the 50 or so sites where it stood out from the valence band) was on average 27% shallower in HSE06 than a measured state that grows with H but may be OH's, and 3 to 6% deeper in HISS and DD-PBE0. Five of hydrogen's harmonic wavenumbers in crystalline ZnO and In₂O₃ were 5.3% from measured ones in r²SCAN (root mean square, with the stretches' anharmonicity taken out), which just misses our bar of 5%. HSE06's gap of amorphous InGaZnO₄ is 21% under measured ones, and DD-PBE0's and HISS's are 8 to 9% over.", "cell": {"atoms": "In12 Ga48 Zn12 O102", "side_Å": 12.86, "film's_density_g/cm³": 5.53}, "site": "cell 5, site 144, an O that was chosen at random, apart from its cell's others", "cell's_gap_eV": {"r²SCAN": 1.69, "HSE06": 2.87, "DD-PBE0": 4.02, "HISS": 3.81, "HSE06, relaxed": 2.9}, "calculated_static_permittivity_in_the_correction": 11.9, "charges": [{"charge": "+1", "starting_structures": "63, of which 9 went to another place or bonding", "hydrogen_is": "a hydroxyl", "hydrogen": [{"nearest_O_Å": 0.989, "next_O_Å": 1.72, "between_those_O_Å": 2.7, "nearest_O's_metals": "Ga at 1.91 Å (4 O), Zn at 2.19 Å (4 O), In at 2.37 Å (6 O)", "Bader_charge_e": 0.6}], "from_the_chosen_site_Å": 2.89, "film's_change": {"furthest_move": "Zn by 0.33 Å"}, "atoms_within_3.5_Å_xyz": "H 0.00 0.00 0.00; O 0.21 -0.93 0.24; O -0.57 1.58 -0.37; Ga 0.50 1.24 -1.88; Zn 0.34 -0.15 2.28; Ga -1.39 -1.97 0.23; O 2.10 0.68 -1.16; Ga -2.31 1.07 0.05; O -2.42 -0.62 0.94; O 0.99 1.61 2.03; In 2.31 -1.38 -0.76; O -0.25 -0.03 -2.90; In 0.08 3.23 1.02; O -1.94 2.09 1.92; O -3.09 0.22 -1.51; O 1.66 -1.44 2.72", "H's_wavenumbers_cm⁻¹": [3210, 1118, 995], "formation_energy_eV": {"r²SCAN": -0.36, "HSE06": -0.15, "DD-PBE0": 0.31, "HISS": 0.18, "HSE06, relaxed": -0.12}, "of_which_the_images'_correction_in_r²SCAN_eV": 0.13, "to_add_for_a_free_energy_eV": {"for its H, against 0.05 bar of H₂": {"100 °C": 0.45, "250 °C": 0.57}}}, {"charge": "0", "searched_without": "any start from the hydroxyl beside trapped electrons, which with one electron may be a form too, and the lowest", "starting_structures": "2, of which 1 gave electrons to the conduction band", "hydrogen_is": "H on metal", "hydrogen": [{"nearest_O_Å": 2.281, "its_metals": "Zn at 1.74 Å (4 O), Zn at 1.76 Å (4 O)", "Bader_charge_e": -0.18}], "from_the_chosen_site_Å": 2.4, "film's_change": {"furthest_move": "O by 0.63 Å", "move_over_0.5_Å": "1 O"}, "formation_energy_eV": {"r²SCAN": 2.01, "HSE06": 2.43, "DD-PBE0": 2.51, "HISS": 2.68}}, {"charge": "−1", "searched_as": "H⁻ on metal", "starting_structures": "45, of which 7 went to another place or bonding and 6 gave electrons to the conduction band", "hydrogen_is": "H on metal", "hydrogen": [{"nearest_O_Å": 2.407, "its_metals": "Zn at 1.65 Å (4 O), Zn at 1.69 Å (3 O)", "Bader_charge_e": -0.42}], "from_the_chosen_site_Å": 2.55, "film's_change": {"furthest_move": "O by 0.92 Å", "move_over_0.5_Å": "1 O", "bonds_broken": "1 Zn–O", "bonds_made": "1 Ga–O"}, "atoms_within_3.5_Å_xyz": "H 0.00 0.00 0.00; Zn 1.26 -1.06 -0.15; Zn -1.37 -0.98 0.13; O 0.96 -0.03 -2.21; Ga 1.21 1.71 -1.59; O -2.44 0.41 0.94; O 1.78 -1.18 1.71; O -0.98 -2.10 1.64; O 0.02 1.11 2.66; O 1.63 2.48 0.05; O -1.46 -2.25 -1.47; Ga -1.65 1.57 2.08; In 0.08 -0.95 3.12; O 1.22 -2.99 -0.62; O -2.22 0.44 -2.41; O -0.29 2.68 -2.15; In -0.78 -0.98 -3.25", "H's_wavenumbers_cm⁻¹": [1492, 1193, 733], "highest_filled_Kohn–Sham_level_with_over_8%_on_H,_where_near_or_over_the_valence_edge_eV": {"r²SCAN": -1.21, "HSE06": -2.23, "DD-PBE0": -3.34, "HISS": -3.07, "HSE06, relaxed": -2.24}, "formation_energy_eV": {"r²SCAN": 0.94, "HSE06": 0.86, "DD-PBE0": 0.4, "HISS": 0.59, "HSE06, relaxed": 0.83}, "of_which_the_images'_correction_in_r²SCAN_eV": 0.11, "to_add_for_a_free_energy_eV": {"for its H, against 0.05 bar of H₂": {"100 °C": 0.33, "250 °C": 0.45}}}, {"charge": "−1", "searched_as": "a hydroxyl beside two trapped electrons", "starting_structures": "99, of which 21 gave electrons to the conduction band, 17 went to another place or bonding and 14 trapped their charge elsewhere in the film", "hydrogen_is": "a hydroxyl", "hydrogen": [{"nearest_O_Å": 0.981, "next_O_Å": 1.8, "between_those_O_Å": 2.74, "nearest_O's_metals": "Ga at 2.00 Å (5 O), Zn at 2.00 Å (4 O), Zn at 2.12 Å (4 O)", "Bader_charge_e": 0.61}], "trapped_electrons": {"of_the_highest_filled_level": "Ga with 3 O has 26% (and gains 0.76 e), Zn with 4 O has 21% (and gains 0.39 e)", "closest_of_those_metals": "Ga–Zn at 2.33 Å, against 3.00 in the perfect film"}, "from_the_chosen_site_Å": 2.79, "film's_change": {"furthest_move": "O by 2.56 Å", "move_over_0.5_Å": "3 O and 2 Zn", "bonds_broken": "1 In–O, 1 Ga–O and 2 Zn–O", "bonds_made": "3 Ga–O and 2 Zn–O"}, "atoms_within_3.5_Å_xyz": "H 0.00 0.00 0.00; O 0.00 -0.45 -0.87; O -0.39 0.29 1.74; Zn 1.10 -2.07 -0.45; O 1.32 1.89 -0.85; Ga 0.70 0.75 -2.31; Zn -1.73 -1.68 -0.84; Ga -2.11 0.80 1.23; O -0.76 -2.65 0.63; O -2.79 -0.42 0.10; O -1.70 2.49 0.45; In -0.51 -1.71 2.53; Ga 1.00 0.98 2.78; In 0.21 3.35 0.20; O 2.61 0.32 2.11; In 2.99 1.59 0.42; O 0.48 -0.86 -3.29", "H's_wavenumbers_cm⁻¹": [3396, 1051, 1012], "trapped_electrons'_Kohn–Sham_level_eV": {"r²SCAN": -0.78, "HSE06": -1.46, "DD-PBE0": -2.48, "HISS": -2.07, "HSE06, relaxed": -1.49}, "formation_energy_eV": {"r²SCAN": 0.5, "HSE06": 0.32, "DD-PBE0": -0.12, "HISS": 0.14, "HSE06, relaxed": 0.28}, "of_which_the_images'_correction_in_r²SCAN_eV": 0.08, "to_add_for_a_free_energy_eV": {"for its H, against 0.05 bar of H₂": {"100 °C": 0.46}}, "relaxed_at_+1,_in_r²SCAN_at_the_lower_cutoff": {"over_the_form_given_at_+1_eV": 1.06, "film's_furthest_atom_from_its_first_place_Å": 2.75}}], "level_(+1/−1)_from_the_conduction_edge_eV": {"r²SCAN": 0.43, "HSE06": 0.23, "DD-PBE0": -0.22, "HISS": -0.02, "HSE06, relaxed": 0.2}, "that_level_with_each_form_at_−1_eV": {"searched as H⁻ on metal": {"r²SCAN": 0.65, "HSE06": 0.5, "DD-PBE0": 0.05, "HISS": 0.21, "HSE06, relaxed": 0.48}, "searched as a hydroxyl beside two trapped electrons": {"r²SCAN": 0.43, "HSE06": 0.23, "DD-PBE0": -0.22, "HISS": -0.02, "HSE06, relaxed": 0.2}}, "stable_charge_at_the_conduction_edge,_before_any_hop": {"r²SCAN": "+1", "HSE06": "+1", "DD-PBE0": "−1", "HISS": "−1", "HSE06, relaxed": "+1"}, "those_methods_agree_on_it": false, "notes": ["At charge 0, in relaxed HSE06, the electrons lie in the conduction band, so there is no value.", "At charge 0, the program warns of gap_may_close in relaxed HSE06.", "At charge 0, relaxing in HSE06 led to another structure, with a move of 1.0 Å, so that has no value.", "In the second form at −1, the film doesn't go back once the defect is undone, but in r²SCAN stays 1.73 eV over where it began."], "note_on_the_runs": "A run of rough relaxations has up to four, with the time of all and the steps of the longest.", "run_times": ["rough r²SCAN relaxations of a search, in our DFT code, 60 runs (174 to 175 atoms): 72 to 2,776 s each on 4 vCPUs (AMD EPYC, Intel Xeon).", "relaxations with a learned potential, and not DFT, 2 runs (175 atoms): 5 to 7 s each on one shared H100.", "r²SCAN relaxation and single point, in our DFT code, 6 runs (174 to 175 atoms): 161 to 1,115 s each on 8 vCPUs (AMD EPYC, Intel Xeon).", "single points in HSE06, DD-PBE0, HISS, with the search for lower states, in our DFT code, 4 runs (174 to 175 atoms): 41 to 52 s each on one H100.", "HSE06 relaxation and single point, in our DFT code, 4 runs (174 to 175 atoms): 23 to 27 s each on one H100.", "r²SCAN force constants by finite differences, in our DFT code, 3 runs (175 atoms): 412 to 1,772 s each on 8 vCPUs (AMD EPYC, Intel Xeon).", "single points in HSE06, DD-PBE0, HISS, with the search for lower states, in our DFT code (175 atoms): 3,943 s on 16 vCPUs (Intel Xeon).", "HSE06 relaxation and single point, in our DFT code (175 atoms): 2,114 s on 16 vCPUs (AMD EPYC).", "the molecule H₂ in each method, in our DFT code (2 atoms): 68 s on one H200.", "single points in r²SCAN, HSE06, DD-PBE0, HISS, with the search for lower states, in our DFT code (174 atoms): 129 s on one H100.", "single points in HSE06, with the search for lower states, in our DFT code (174 atoms): 39 s on one H100."]}